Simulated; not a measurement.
{"formula": "Hg2BrCl", "space_group": "I4mm", "property": "refractive index and optical absorption", "method": {"name": "r²SCAN+rVV10 by independent particles, moved to HSE06's gap, without excitons, local fields, phonons or spin–orbit coupling", "program": "dft", "known_error": "In our tests on three crystals of molecules or rare-gas atoms the refractive index was 6 to 9% too high, partly because their relaxed cells are denser than the measured ones."}, "notes": ["The onsets rest on HSE06's gap, which is too narrow in such crystals, and leave out excitons, which lower a real edge and so take back much of that error, or reverse it. In our two tests, that gap lay 0.3 and 0.4 eV above the measured edge of absorption.", "Coordinates of k are in the reciprocal axes of the conventional cell.", "The remaining notes are on the crystal's structure and ground state.", "In a crystal of molecules, the gap in r²SCAN+rVV10 was typically 35 to 45% narrower than by G₀W₀ in our tests."], "values": {"refractive_index_at_long_wavelengths": 2.31, "electronic_permittivity": 5.35, "refractive_index_at_589_nm": 2.46, "refractive_index_at_589_nm_by_polarisation": {"across c": 2.19, "along c": 2.92}, "birefringence_at_long_wavelengths": 0.578, "birefringence_at_589_nm": 0.73, "abbe_number": 12, "onset_of_direct_absorption_at_1_per_μm_eV": 3.74, "onset_above_band_gap_eV": 0.75, "onset_of_direct_absorption_at_10_per_μm_eV": 3.75, "direct_absorption_at_589_nm_per_μm": 0, "efficiency_of_an_ideal_solar_cell_0.5_μm_thick_by_direct_absorption_percent": 0.3}, "structure": {"cell": {"a": 4.522, "c": 11.117}, "sites": [["Hg", "2a", 0, 0, 0], ["Hg", "2a", 0, 0, 0.231], ["Br", "2a", 0, 0, 0.4624], ["Cl", "2a", 0, 0, 0.7786]], "relaxed_in": "r²SCAN+rVV10", "starting_structure": "a calculated one from the Open Quantum Materials Database"}, "ground_state": {"method": "r²SCAN+rVV10", "program": "dft", "energy_above_hull_meV_per_atom": 3, "magnetic_order": "none"}, "notes_on_the_results": {"notes": ["Every transition is moved up by 0.56 eV, which makes the least direct gap 3.74 eV, as in HSE06. The band gap in HSE06 is 2.99 eV, and without phonons nothing is absorbed between the two.", "The transition across r²SCAN+rVV10's least direct gap, at a point near k = (0.02, 0.02, 0.73), is allowed: its Kane energy 2|p|²/m is 6.24 eV, as a mean over polarisations (0.01 across c and 19 along c).", "The polarisations' onsets lie close together: their spread, from where one reaches 1 per μm to where all do, is 0.02 eV.", "Up to 11 eV, the mean ε₂, smoothed by 0.1 eV, has peaks of 7.9 at 4.2 eV, 8.8 at 5.1 eV, 6.2 at 6.6 eV and 3.4 at 10.0 eV.", "Sunlight (AM1.5G) offers 1.9 mA/cm² above the band gap of 2.99 eV, of which a film 500 nm thick on a mirror, with no reflection at its front, absorbs 0.1 by direct transitions. With only the radiative loss of a perfect absorber with that gap, a film's efficiency would be 0.3%. With so indirect a gap a real film also absorbs with a phonon's help, as silicon does, and could be far more efficient."]}, "run_times": {"this_property": ["HSE06 single point with band energies (4 atoms, 75 k-points, bands at 7 k-points): 15 s on 16 vCPUs (Intel Xeon).", "r²SCAN+rVV10 single point with independent-particle optics (4 atoms, 147 k-points, 48 bands, k·p interpolation between the k-points): 31 s on 4 vCPUs (Intel Xeon).", "r²SCAN+rVV10 single point with independent-particle optics (4 atoms, 147 k-points, 1 k-point for the optics, 10 empty bands): 20 s on 4 vCPUs (Intel Xeon).", "Together these used 7.4 vCPU-minutes."]}}